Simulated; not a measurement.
{"material": "monolayer BiOCl on Pt(110)", "family": "contacts to monolayer semiconductors", "design": {"channel": "BiOCl", "contact": "Pt", "face": "(110)"}, "system": "monolayer BiOCl on Pt(110)", "channel": "BiOCl", "contact": "Pt", "contact_structure": "fcc", "contact_face": "(110)", "method": "One unstrained sheet on a slab of the contact, relaxed in r²SCAN+rVV10 by our DFT code, with 0.1 eV of Gaussian smearing, from a structure that the learned potential PET-MAD had chosen and relaxed. The Fermi level and the electrostatic potential are from r²SCAN+rVV10 single points in our DFT code. The work of separation is from r²SCAN+rVV10 single points on the whole and its two parts, in our DFT code. The free sheet's HSE06 band edges, from our DFT code, with spin–orbit shifts from HSE06 runs with and without the coupling in our DFT code, are placed by the electrostatic potential at the sheet's innermost atoms. The values are the cells' weighted mean. The sheet can shift the work function even of this contact's underside, so that is taken from a single point on each bare slab, with the contact's atoms left in place, in r²SCAN+rVV10 in our DFT code. The change in the vacuum level is counted from that bare underside too, so it includes any change that the sheet makes by moving the contact's top atoms. The check against measurements used spin–orbit shifts from r²SCAN+rVV10 in VASP, and wasn't repeated with the shifts that are used here.", "check_against_measurements": {"summary": "Against published spectra of 18 monolayers on clean conductors (such as those of Bruix et al.), hole barriers were 0.20 eV off (root mean square, and 0.64 at worst), and the change from one channel to another 0.13 eV off, while three monolayer transistors' electron barriers (Xing et al. and Liu et al.) were 0.16 to 0.63 eV under the calculated ones. The change from one contact to another is much less sure: in those spectra it was 0.23 eV off, no better than predicting no change (0.20), and in devices, mostly of thicker flakes that were calculated as one sheet, it was 0.34 eV off against 0.42, a gain that rests on one laboratory's series, with only 5 of 14 large calculated changes measured at half their size or more. One more measured contact gave no result, as its relaxation didn't settle. A later comparison, with one spectrum each of MoSSe, WSSe, PtTe₂, phosphorene, arsenene and PbI₂ (such as that of Sakano et al.), was worse: their hole barriers were 0.38 eV off (0.73 for phosphorene), and a change of channel 0.41 eV, against 0.73 for predicting none. Beyond those, only the dichalcogenides of Mo and W, PtSe₂, InSe and GaSe were compared. The other properties, the metallic compounds and most of the other contacts weren't.", "properties": {"electron barrier": {"bar": "missed, with an error of 0.23 eV in a change of contact in spectra, against 0.20 for predicting no change, though it met the bar in devices and, over all the spectra, for a change of channel", "least_change_taken_as_resolved": "0.45 eV"}, "hole barrier": {"bar": "missed, with an error of 0.23 eV in a change of contact in spectra, against 0.20 for predicting no change, though it met the bar in devices and, over all the spectra, for a change of channel", "least_change_taken_as_resolved": "0.45 eV"}}, "failed": {"a barrier's change between two contacts, against spectra": "an error in a change of 0.23 eV, against a bar of 0.40 and 0.20 for predicting no change, though it beat that against devices"}}, "limits": "This is an ideal, clean and static contact to an undoped sheet, unlike a metal that is evaporated straight onto one. The free sheet's edges are moved rigidly, which leaves out the contact's screening of the gap and the mixing of their states. Barriers read from transistors can be far lower. Only pure Fe, Co and Ni have spin, and no charge density wave is looked for, though a contact's free top layer can relax into one. A thin slab's work function and the change in its vacuum level swing with its thickness, and the sheet can settle differently on each slab. Here the two slabs' changes are 0.01 eV apart (0.2% of the work function).", "caution": "Some of these results are doubtful; see the notes after them.", "definitions": "The electron barrier is the sheet's conduction edge less the Fermi level, and the hole barrier the Fermi level less its valence edge. The spacing is between the two facing planes of atoms. The work of separation parts the two without letting either relax.", "free_sheet": {"structure": "matlockite type", "lattice_A": [3.851, 3.851], "ionisation_energy_eV": 8.152, "electron_affinity_eV": 4.731}, "values": {"electron_barrier_eV": 0.045, "hole_barrier_eV": 3.377, "work_function_of_slab_underside_eV": 5.363, "vacuum_level_change_on_adding_sheet_eV": -0.568, "rigid_work_of_separation_J_per_m2": 0.738, "spacing_between_outer_planes_A": 2.288}, "cells": [{"contact_thickness": "6 planes", "contact_strains": [0.0408, -0.0187], "area_A2": 44.5, "weight": 0.5, "values": {"electron_barrier_eV": 0.109, "hole_barrier_eV": 3.312, "work_function_of_slab_underside_eV": 5.416, "vacuum_level_change_on_adding_sheet_eV": -0.564, "rigid_work_of_separation_J_per_m2": 0.814, "spacing_between_outer_planes_A": 2.204}, "largest_force_eV_per_A": 0.018, "structure_from_learned_potential": {"cell_A": [[3.851, 3.851, 0.0], [-7.703, 3.851, 0.0], [0.0, 0.0, 28.198]], "symbols": ["Bi", "Cl", "Bi", "O", "O", "Cl", "Bi", "Cl", "Bi", "O", "O", "Cl", "Bi", "Cl", "Bi", "O", "O", "Cl", "Pt", "Pt", "Pt", "Pt", "Pt", "Pt", "Pt", "Pt", "Pt", "Pt", "Pt", "Pt", "Pt", "Pt", "Pt", "Pt", "Pt", "Pt", "Pt", "Pt", "Pt", "Pt", "Pt", "Pt"], "positions_A": [[-6.743, 6.751, 19.818], [-4.813, 8.671, 21.198], [-4.789, 8.646, 17.292], [-6.734, 8.657, 18.518], [-4.805, 6.74, 18.546], [-6.678, 6.686, 15.833], [-2.882, 2.888, 19.788], [-0.954, 4.812, 21.194], [-0.957, 4.813, 17.248], [-2.879, 4.821, 18.517], [-0.946, 2.89, 18.518], [-2.878, 2.888, 15.989], [-2.869, 6.728, 19.816], [-0.944, 8.656, 21.198], [-0.975, 8.683, 17.289], [-2.88, 8.666, 18.548], [-0.962, 6.737, 18.515], [-2.935, 6.797, 15.837], [0.037, -0.02, 13.71], [-2.878, 2.894, 13.646], [1.913, 1.956, 13.712], [-0.953, 4.818, 13.725], [-3.364, 5.296, 12.434], [1.449, 4.337, 12.434], [-5.287, 3.37, 12.435], [-0.475, 2.41, 12.436], [-2.889, 2.889, 11.045], [-5.777, 5.777, 11.045], [-0.963, 4.814, 11.045], [-3.852, 7.703, 11.045], [1.444, 4.333, 9.635], [-5.296, 3.37, 9.635], [-0.481, 2.407, 9.635], [-3.37, 5.296, 9.635], [1.926, 1.926, 8.145], [-0.963, 4.814, 8.145], [0.0, 0.0, 8.145], [-2.889, 2.889, 8.145], [-5.296, 3.37, 7.0], [-0.481, 2.407, 7.0], [-3.37, 5.296, 7.0], [1.444, 4.333, 7.0]]}, "structure_after_dft": {"cell_A": [[3.851, 3.851, 0.0], [-7.703, 3.851, 0.0], [0.0, 0.0, 28.198]], "symbols": ["Bi", "Cl", "Bi", "O", "O", "Cl", "Bi", "Cl", "Bi", "O", "O", "Cl", "Bi", "Cl", "Bi", "O", "O", "Cl", "Pt", "Pt", "Pt", "Pt", "Pt", "Pt", "Pt", "Pt", "Pt", "Pt", "Pt", "Pt", "Pt", "Pt", "Pt", "Pt", "Pt", "Pt", "Pt", "Pt", "Pt", "Pt", "Pt", "Pt"], "positions_A": [[-6.751, 6.756, 19.752], [-4.817, 8.673, 21.128], [-4.788, 8.644, 17.235], [-6.731, 8.656, 18.454], [-4.807, 6.738, 18.499], [-6.665, 6.672, 15.851], [-2.881, 2.886, 19.715], [-0.956, 4.812, 21.126], [-0.956, 4.812, 17.129], [-2.883, 4.82, 18.454], [-0.948, 2.885, 18.454], [-2.882, 2.886, 15.964], [-2.863, 6.719, 19.752], [-0.946, 8.654, 21.128], [-0.975, 8.682, 17.236], [-2.882, 8.663, 18.499], [-0.964, 6.739, 18.454], [-2.949, 6.805, 15.85], [0.021, -0.015, 13.685], [-2.885, 2.891, 13.631], [1.912, 1.945, 13.685], [-0.958, 4.817, 13.735], [-3.362, 5.298, 12.466], [1.44, 4.333, 12.466], [-5.292, 3.368, 12.465], [-0.48, 2.411, 12.466], [-2.889, 2.889, 11.038], [-5.777, 5.777, 11.038], [-0.963, 4.814, 11.038], [-3.852, 7.703, 11.038], [1.444, 4.333, 9.714], [-5.296, 3.37, 9.714], [-0.481, 2.407, 9.714], [-3.37, 5.296, 9.714], [1.926, 1.926, 8.19], [-0.963, 4.814, 8.19], [0.0, 0.0, 8.19], [-2.889, 2.889, 8.19], [-5.296, 3.37, 7.095], [-0.481, 2.407, 7.095], [-3.37, 5.296, 7.095], [1.444, 4.333, 7.095]]}}, {"contact_thickness": "7 planes", "contact_strains": [0.0408, -0.0187], "area_A2": 44.5, "weight": 0.5, "values": {"electron_barrier_eV": -0.02, "hole_barrier_eV": 3.442, "work_function_of_slab_underside_eV": 5.309, "vacuum_level_change_on_adding_sheet_eV": -0.572, "rigid_work_of_separation_J_per_m2": 0.662, "spacing_between_outer_planes_A": 2.371}, "largest_force_eV_per_A": 0.007, "structure_from_learned_potential": {"cell_A": [[3.851, 3.851, 0.0], [-7.703, 3.851, 0.0], [0.0, 0.0, 29.652]], "symbols": ["Bi", "Cl", "Bi", "O", "O", "Cl", "Bi", "Cl", "Bi", "O", "O", "Cl", "Bi", "Cl", "Bi", "O", "O", "Cl", "Pt", "Pt", "Pt", "Pt", "Pt", "Pt", "Pt", "Pt", "Pt", "Pt", "Pt", "Pt", "Pt", "Pt", "Pt", "Pt", "Pt", "Pt", "Pt", "Pt", "Pt", "Pt", "Pt", "Pt", "Pt", "Pt", "Pt", "Pt"], "positions_A": [[-0.018, 7.73, 21.268], [1.906, 9.651, 22.652], [1.928, 9.632, 18.738], [-0.013, 9.642, 19.977], [1.915, 7.723, 19.995], [0.028, 7.685, 17.284], [3.838, 3.871, 21.25], [5.763, 5.792, 22.65], [5.764, 5.793, 18.722], [3.841, 5.799, 19.977], [5.77, 3.87, 19.977], [3.84, 3.868, 17.392], [3.848, 7.715, 21.267], [5.771, 9.637, 22.652], [5.748, 9.663, 18.736], [3.841, 9.648, 19.996], [5.761, 7.718, 19.975], [3.806, 7.756, 17.287], [0.012, -0.001, 14.986], [-2.88, 2.893, 15.048], [1.935, 1.924, 15.019], [-0.947, 4.81, 15.044], [-3.358, 5.291, 13.861], [1.451, 4.335, 13.864], [-5.282, 3.366, 13.863], [-0.476, 2.408, 13.862], [-2.889, 2.889, 12.373], [-5.777, 5.777, 12.373], [-0.963, 4.814, 12.373], [-3.852, 7.703, 12.373], [1.444, 4.333, 10.994], [-5.296, 3.37, 10.994], [-0.481, 2.407, 10.994], [-3.37, 5.296, 10.994], [1.926, 1.926, 9.663], [-0.963, 4.814, 9.663], [0.0, 0.0, 9.663], [-2.889, 2.889, 9.663], [-5.296, 3.37, 8.092], [-0.481, 2.407, 8.092], [-3.37, 5.296, 8.092], [1.444, 4.333, 8.092], [-0.963, 4.814, 7.0], [-7.703, 3.852, 7.0], [-2.889, 2.889, 7.0], [-5.777, 5.777, 7.0]]}, "structure_after_dft": {"cell_A": [[3.851, 3.851, 0.0], [-7.703, 3.851, 0.0], [0.0, 0.0, 29.652]], "symbols": ["Bi", "Cl", "Bi", "O", "O", "Cl", "Bi", "Cl", "Bi", "O", "O", "Cl", "Bi", "Cl", "Bi", "O", "O", "Cl", "Pt", "Pt", "Pt", "Pt", "Pt", "Pt", "Pt", "Pt", "Pt", "Pt", "Pt", "Pt", "Pt", "Pt", "Pt", "Pt", "Pt", "Pt", "Pt", "Pt", "Pt", "Pt", "Pt", "Pt", "Pt", "Pt", "Pt", "Pt"], "positions_A": [[-0.022, 7.728, 21.229], [1.907, 9.651, 22.61], [1.926, 9.631, 18.695], [-0.016, 9.643, 19.948], [1.911, 7.72, 19.966], [0.028, 7.677, 17.334], [3.837, 3.869, 21.214], [5.763, 5.795, 22.612], [5.764, 5.794, 18.674], [3.839, 5.798, 19.948], [5.766, 3.87, 19.948], [3.837, 3.868, 17.395], [3.845, 7.712, 21.228], [5.768, 9.642, 22.61], [5.747, 9.662, 18.694], [3.837, 9.646, 19.967], [5.76, 7.718, 19.948], [3.794, 7.763, 17.332], [-0.001, 0.0, 14.962], [-2.906, 2.907, 14.99], [1.925, 1.926, 14.988], [-0.947, 4.797, 14.99], [-3.369, 5.295, 13.844], [1.443, 4.335, 13.843], [-5.295, 3.369, 13.843], [-0.483, 2.408, 13.844], [-2.889, 2.889, 12.357], [-5.777, 5.777, 12.357], [-0.963, 4.814, 12.357], [-3.852, 7.703, 12.357], [1.444, 4.333, 11.003], [-5.296, 3.37, 11.003], [-0.481, 2.407, 11.003], [-3.37, 5.296, 11.003], [1.926, 1.926, 9.692], [-0.963, 4.814, 9.692], [0.0, 0.0, 9.692], [-2.889, 2.889, 9.692], [-5.296, 3.37, 8.134], [-0.481, 2.407, 8.134], [-3.37, 5.296, 8.134], [1.444, 4.333, 8.134], [-0.963, 4.814, 7.061], [-7.703, 3.852, 7.061], [-2.889, 2.889, 7.061], [-5.777, 5.777, 7.061]]}}], "notes_on_the_results": {"notes": ["some of the sheet's atoms lie about a bond's length from the contact's, so mixed states may lie in its gap"]}, "run_times": ["starting structure from the learned potential PET-MAD, 2 runs (42 to 46 atoms): 31 to 36 s each on 16 vCPUs (AMD EPYC).", "r²SCAN+rVV10 relaxation in our DFT code, 2 runs (42 to 46 atoms): 123 to 198 s each on 16 vCPUs (AMD EPYC).", "r²SCAN+rVV10 single point in our DFT code, 2 runs (42 to 46 atoms): 102 to 343 s each on 16 vCPUs (AMD EPYC, Intel Xeon).", "r²SCAN+rVV10 single points on the whole and its two parts in our DFT code, 2 runs (42 to 46 atoms): 111 to 243 s each on 16 vCPUs (AMD EPYC).", "single point in r²SCAN+rVV10, in our DFT code, 2 runs (24 to 28 atoms): 131 to 240 s each on 8 vCPUs (Intel Xeon).", "HSE06 run on the free sheet of BiOCl for its spin–orbit shifts, without the coupling, started from r²SCAN, in our DFT code (6 atoms): 737 s on 16 vCPUs (Intel Xeon).", "HSE06 run on the free sheet of BiOCl for its spin–orbit shifts, with the coupling, started from r²SCAN, in our DFT code (6 atoms): 1,462 s on 16 vCPUs (Intel Xeon)."]}